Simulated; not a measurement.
{"formula": "Ca10Ge16B6O51", "space_group": "Pba2", "property": "relaxed structure and ground state", "method": {"name": "PBEsol", "program": "VASP 6.6.1", "in_general": "The crystal is relaxed with density functional theory in VASP, a plane-wave PAW code, using PBEsol, a GGA functional, with spin. DFT starts from a learned potential's guess (PET-MAD or PET-OMat) where that lies near the starting structure, and from the starting structure too where the guess goes far. A few collinear magnetic orders are tried wherever a moment survives, and the relaxation keeps the starting symmetry unless such an order lowers it. All this is at 0 K, for perfectly ordered crystals, without zero-point energy, spin–orbit coupling, a Hubbard U or long-range dispersion forces. VASP gives the energies, forces and stresses, and our own optimiser moves the atoms and the cell, with the stress corrected for the finite cutoff."}, "values": {"volume_Å3_per_atom": 11.3, "density_g_per_cm3": 4.33, "formation_energy_eV_per_atom": -2.322, "band_gap_eV": 3.13, "least_direct_gap_eV": 3.19, "magnetic_order": "none"}, "structure": {"cell": {"a": 15.084, "b": 26.324, "c": 4.724}, "sites": [["Ca", "4c", 0.0069, 0.0996, -0.0004], ["Ca", "4c", 0.1154, 0.7957, 0.0127], ["Ca", "4c", 0.1385, 0.6466, 1], ["Ca", "4c", 0.1471, 0.2233, 0.014], ["Ca", "4c", 0.2439, 0.9241, 0.0327], ["Ge", "4c", 0.0081, 0.7153, 0.5133], ["Ge", "4c", 0.0414, 0.4224, 0.5211], ["Ge", "4c", 0.0811, 0.3464, 0.0214], ["Ge", "4c", 0.1074, 0.9943, 0.5124], ["Ge", "4c", 0.1469, 0.5253, 0.517], ["Ge", "4c", 0.1893, 0.1294, 0.5204], ["Ge", "4c", 0.2154, 0.0493, 0.0198], ["Ge", "4c", 0.2147, 0.3231, 0.5266], ["B", "4c", 0.0202, 0.1783, 0.4803], ["B", "4c", 0.1234, 0.8811, 0.4901], ["B", "4c", 0.2001, 0.7228, 0.553], ["O", "2a", 0, 0, 0.6805], ["O", "4c", 0.0011, 0.3819, 0.7902], ["O", "4c", 0.006, 0.2284, 0.3221], ["O", "4c", 0.0179, 0.6674, 0.2557], ["O", "4c", 0.0254, 0.1814, 0.7747], ["O", "4c", 0.0494, 0.854, 0.3598], ["O", "4c", 0.0564, 0.5558, 0.3502], ["O", "4c", 0.0699, 0.2885, 0.7872], ["O", "4c", 0.1037, 0.1586, 0.3296], ["O", "4c", 0.1063, 0.4702, 0.6896], ["O", "4c", 0.113, 0.4011, 0.2507], ["O", "4c", 0.1102, 0.7184, 0.7006], ["O", "4c", 0.1109, 0.0418, 0.2487], ["O", "4c", 0.1162, 0.9346, 0.343], ["O", "4c", 0.1285, 0.8819, 0.7845], ["O", "4c", 0.1436, 0.0912, 0.7888], ["O", "4c", 0.1466, 0.3009, 0.2528], ["O", "4c", 0.1772, 0.3649, 0.7904], ["O", "4c", 0.1853, 0.9932, 0.7907], ["O", "4c", 0.187, 0.5662, 0.7855], ["O", "4c", 0.2001, 0.7224, 0.2606], ["O", "4c", 0.2031, 0.8573, 0.3397], ["O", "4c", 0.2215, 0.5038, 0.2523], ["O", "4c", 0.2383, 0.7698, 0.7013], ["O", "4c", 0.2438, 0.6034, 0.2522], ["O", "4c", 0.2481, 0.1785, 0.6983]], "relaxed_in": "PBEsol", "starting_structure": "a measured one from the Crystallography Open Database", "before_relaxation": {"space_group": "Pba2", "cell": {"a": 15.119, "b": 26.338, "c": 4.714}, "sites": [["Ca", "4c", 0.0071, 0.0986, 0], ["Ca", "4c", 0.1161, 0.7956, 0.0095], ["Ca", "4c", 0.138, 0.6457, 0.9988], ["Ca", "4c", 0.1468, 0.2235, 0.0119], ["Ca", "4c", 0.2459, 0.9247, 0.0261], ["Ge", "4c", 0.0088, 0.7155, 0.5107], ["Ge", "4c", 0.0412, 0.4223, 0.517], ["Ge", "4c", 0.0807, 0.3461, 0.018], ["Ge", "4c", 0.1074, 0.9942, 0.511], ["Ge", "4c", 0.147, 0.5252, 0.5138], ["Ge", "4c", 0.1885, 0.1293, 0.5162], ["Ge", "4c", 0.2154, 0.0493, 0.0168], ["Ge", "4c", 0.2147, 0.3232, 0.5212], ["B", "4c", 0.0198, 0.1785, 0.4807], ["B", "4c", 0.1249, 0.8808, 0.4898], ["B", "4c", 0.2007, 0.7227, 0.5388], ["O", "2a", 0, 0, 0.6728], ["O", "4c", 0.0018, 0.3822, 0.7872], ["O", "4c", 0.0064, 0.2285, 0.3211], ["O", "4c", 0.0176, 0.6677, 0.2529], ["O", "4c", 0.0253, 0.1812, 0.7718], ["O", "4c", 0.0499, 0.854, 0.3587], ["O", "4c", 0.057, 0.5561, 0.3537], ["O", "4c", 0.0675, 0.2891, 0.7823], ["O", "4c", 0.1031, 0.158, 0.3273], ["O", "4c", 0.1071, 0.47, 0.6805], ["O", "4c", 0.1112, 0.4007, 0.2461], ["O", "4c", 0.1114, 0.7183, 0.6914], ["O", "4c", 0.1118, 0.0413, 0.2458], ["O", "4c", 0.1161, 0.9351, 0.3399], ["O", "4c", 0.1291, 0.8822, 0.7827], ["O", "4c", 0.1448, 0.0909, 0.7845], ["O", "4c", 0.1466, 0.3016, 0.2507], ["O", "4c", 0.1763, 0.3639, 0.7859], ["O", "4c", 0.1844, 0.9942, 0.7861], ["O", "4c", 0.1877, 0.5651, 0.7825], ["O", "4c", 0.2009, 0.7224, 0.2555], ["O", "4c", 0.2032, 0.8576, 0.3379], ["O", "4c", 0.2208, 0.5046, 0.2487], ["O", "4c", 0.2399, 0.7699, 0.6934], ["O", "4c", 0.2451, 0.6028, 0.2493], ["O", "4c", 0.2478, 0.1779, 0.6922]]}}, "measured": ["The calculation began from the structure of COD 4326211 (Inorganic Chemistry, 2011, doi:10.1021/ic2008254)."], "notes_on_the_results": {"notes": ["Relaxed Ca₁₀Ge₁₆B₆O₅₁: space group Pba2, 166 atoms in the primitive cell, 11.30 Å³ per atom, 4.33 g/cm³", "Neighbours: Ca1 has 8 O (7 at 2.26 to 2.64 and 1 at 3.03 Å) [1 more O at 3.37 Å]. Ca2 has 8 O at 2.43 to 2.60 Å. Ca3 has 7 O at 2.25 to 2.52 Å [1 more O at 3.16 Å]. Ca4 has 8 O at 2.33 to 2.58 Å. Ca5 has 8 O (7 at 2.27 to 2.47 and 1 at 3.03 Å). Ge1, Ge2, Ge4, Ge5, Ge6 and Ge8 have 4 O at 1.75 to 1.81 Å [GeO₄ tetrahedron, angles 102 to 123°]. Ge3 and Ge7 have 6 O at 1.86 to 1.92 Å [GeO₆ octahedron, angles 83 to 97°]. B1, B2 and B3 have 4 O at 1.38 to 1.57 Å. O1 has 2 Ge at 1.81 Å (128° apart) and 2 Ca at 3.03 Å. O2, O4, O8, O11, O13, O16, O17, O18, O19, O20, O23 and O25 have 2 Ge at 1.75 to 1.92 Å (118 to 125° apart) and 1 Ca at 2.25 to 2.48 Å. O3, O12, O14, O22, O24 and O26 have 1 B at 1.53 to 1.57 Å, 1 Ge at 1.75 to 1.78 Å (B–O–Ge 120 to 127°) and 2 Ca at 2.36 to 2.63 Å. O5, O15 and O21 have 1 B at 1.38 to 1.40 Å and 3 Ca at 2.33 to 2.59 Å. O6 has 2 B at 1.46 and 1.47 Å (132° apart) and 2 Ca at 2.26 and 2.46 Å. O7 has 2 Ge at 1.77 and 1.78 Å (126° apart). O9 has 1 B at 1.54 Å, 1 Ge at 1.75 Å (B–O–Ge 121°) and 2 Ca at 2.36 and 2.64 Å. O10 has 2 Ge at 1.78 Å (124° apart) and 1 Ca at 3.03 Å. The shortest Ca–B distance is 3.04 Å, Ge–Ge 3.14 Å, Ca–Ca 3.32 Å and Ca–Ge 3.32 Å.", "Formation energy: −2.322 eV per atom, from fcc Ca (space group Fm-3m), Ge (space group Fd-3m), α-rhombohedral B (space group R-3m) and O₂ molecules.", "Magnetism: no moments survive from a start with parallel spins.", "Band gap (PBEsol): 3.13 eV, indirect, from the zone-boundary point k = (0, 0, 0.5) to Γ. The least direct gap is 3.19 eV, at Γ. Here k is in the reciprocal axes of the conventional cell."]}, "run_times": {"this_calculation": ["The learned potential PET-MAD, first guess at the structure, which DFT may not use (166 atoms): 63 s on 4 vCPUs (Intel Xeon).", "VASP, PBEsol single point, 2 runs (166 atoms): 95 min (4 k-points, spin-polarised, light settings) and 2.0 h (12 k-points) on 32 vCPUs (AMD EPYC).", "The learned potential PET-OMat, finite-difference Hessian to precondition DFT's relaxation (166 atoms): 79 s on 4 vCPUs (Intel Xeon).", "VASP, PBEsol relaxation (166 atoms, 4 k-points, 4 steps): 4.7 h on 32 vCPUs (AMD EPYC).", "VASP, PBEsol single point with band energies (166 atoms, 8 k-points, bands at 50 k-points): 7.4 h on 32 vCPUs (AMD EPYC).", "Together these used 503 vCPU-hours."]}}